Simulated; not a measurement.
{"formula": "Ti2Ru5GaB2", "space_group": "P4/mbm", "property": "plasma frequency and Fermi velocity", "method": {"name": "r²SCAN", "program": "The DFT code and BoltzTraP2 26.3.1", "known_error": "In our tests on 28 metals, its plasma frequencies missed the measured ones by 13% in the median and were mostly too high, most of all in the magnets Fe and FeSn, at 1.7 and 2.6 times the measured."}, "notes": ["BoltzTraP2 interpolated the bands from 576 irreducible k-points. The sums over the Fermi surface are at 300 K, without spin–orbit coupling. The plasma frequency is Drude's, unscreened. All electrons are taken to have one mean free path λ, which isn't calculated. Correlations that make electrons heavier are left out."], "values": {"plasma_frequency_eV": 3.6, "rms_fermi_velocity_1e5_m_per_s": 3.43, "resistivity_times_mean_free_path_1e-16_ohm_m2": 14.8, "lowest_plasma_frequency_eV": 2.57, "highest_plasma_frequency_eV": 5.06, "resistivity_times_mean_free_path_along_best_axis_1e-16_ohm_m2": 8.69, "resistivity_times_mean_free_path_along_worst_axis_1e-16_ohm_m2": 22.9}, "structure": {"cell": {"a": 9.145, "c": 2.98}, "sites": [["Ti", "4g", 0.1746, 0.6746, 0], ["Ru", "2c", 0, 0.5, 0.5], ["Ru", "8j", 0.0731, 0.2131, 0.5], ["Ga", "2a", 0, 0, 0], ["B", "4g", 0.3742, 0.8742, 0]], "relaxed_in": "r²SCAN", "starting_structure": "a calculated one from the Alexandria database"}, "ground_state": {"method": "r²SCAN", "program": "dft", "energy_above_hull_meV_per_atom": 0, "magnetic_order": "none"}, "notes_on_the_results": {"notes": ["The plasma frequency is 2.57 eV in the ab plane and 5.06 along c, with a root mean square of 3.60. On their own k-mesh, these sums have 0.53 states per eV and atom at the Fermi level.", "The resistivity times λ is 22.9 × 10⁻¹⁶ Ω m² in the ab plane and 8.69 along c, with a harmonic mean of 14.8."]}, "run_times": {"this_property": ["r²SCAN single point with band energies, 7 runs (20 atoms, 162 k-points): from 11 s (bands at 45 k-points) to 48 s (bands at 576 k-points) on 16 vCPUs (AMD EPYC), summing to 3.8 min.", "BoltzTraP2, band interpolation and Boltzmann transport, 4 runs (20 atoms, 14 bands): from 4 s (45 irreducible k-points) to 8 s (576 irreducible k-points) on 4 vCPUs (AMD EPYC), summing to 24 s.", "Together these used 62 vCPU-minutes."]}}